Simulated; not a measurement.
{"formula": "Pd20Sb7", "space_group": "R-3", "property": "electric field gradients and quadrupole couplings", "method": {"name": "r²SCAN", "program": "our DFT code", "known_error": "In our tests on 74 crystals, 83 quadrupole couplings of various elements lay typically 10% from the measured ones, and within 25% four times in five, though small ones can be far off."}, "notes": ["The gradients are for atoms at rest. Vzz is the tensor's principal value of largest size. A coupling is the size of eQVzz/h, for the isotope's tabulated quadrupole moment Q (Stone, IAEA, INDC(NDS)-0833, 2021). A site's number counts its element's sites in the structure's order.", "Spin–orbit coupling is left out, which can move the gradients at and beside Sb. In our tests it moved some heavy elements' by next to nothing, and Bi's in Bi₂Se₃ by over half.", "At Pd1, Pd2, Pd3 and Pd4, a coarser mesh of k-points may change the gradient by up to a quarter, or by 0.04 × 10²¹ V/m² where it is small."], "caution": "Some of these results are doubtful; see the notes after them.", "values": {"sites": {"Pd1": {"Vzz_1e21_V_per_m2": -4.9, "asymmetry": 0.0, "isotope": "105Pd", "quadrupole_coupling_size_MHz": 78.1, "highest_NQR_line_MHz": 23.4}, "Pd2": {"Vzz_1e21_V_per_m2": 3.92, "asymmetry": 0.6, "isotope": "105Pd", "quadrupole_coupling_size_MHz": 62.6, "highest_NQR_line_MHz": 17.7}, "Pd3": {"Vzz_1e21_V_per_m2": -1.76, "asymmetry": 0.69, "isotope": "105Pd", "quadrupole_coupling_size_MHz": 28.1, "highest_NQR_line_MHz": 7.82}, "Pd4": {"Vzz_1e21_V_per_m2": 3.01, "asymmetry": 0.47, "isotope": "105Pd", "quadrupole_coupling_size_MHz": 48.1, "highest_NQR_line_MHz": 13.9}, "Sb1": {"Vzz_1e21_V_per_m2": 12.8, "asymmetry": 0.0, "Vzz_axis": "along c", "isotope": "121Sb", "quadrupole_coupling_size_MHz": 169, "highest_NQR_line_MHz": 50.6}, "Sb2": {"Vzz_1e21_V_per_m2": 6.32, "asymmetry": 0.36, "Vzz_axis": "at 72° to its shortest bond (to Pd)", "isotope": "121Sb", "quadrupole_coupling_size_MHz": 82.9, "highest_NQR_line_MHz": 24.3}}}, "structure": {"cell": {"a": 11.825, "c": 11.097}, "sites": [["Pd", "6c", 0, 0, 0.3773], ["Pd", "18f", 0.0258, 0.2415, 0.4497], ["Pd", "18f", 0.0365, 0.1889, 0.1896], ["Pd", "18f", 0.0469, 0.2501, 0.9406], ["Sb", "3a", 0, 0, 0], ["Sb", "18f", 0.0397, 0.2311, 0.686]], "relaxed_in": "r²SCAN", "starting_structure": "a measured one from the Crystallography Open Database"}, "ground_state": {"method": "r²SCAN", "program": "our DFT code", "energy_above_hull_meV_per_atom": 0, "magnetic_order": "none"}, "notes_on_the_results": {"notes": ["By Löwdin's projections, Sb1's p orbital along the axis of Vzz holds 1.01 electrons, and the two across it 1.14 each on average; Sb2's p orbital along the axis of Vzz holds 1.08 electrons, and the two across it 1.12 each on average. These counts move charge from anions to cations, so they compare only between sites with like neighbours, and to about 0.03 electron. In our tests an imbalance of under 0.2 electron followed the gradient poorly.", "The gradient at Pd1, Pd2, Pd3 and Pd4 is what is left of large parts that cancel. In our repeats of gradients over 0.3 × 10²¹ V/m² that passed our other checks, our DFT code's and VASP's sizes differed by over a quarter at 3 of 36 sites of Pd and 12 of 55 of Pt."]}, "run_times": {"this_property": ["Our DFT code, r²SCAN single point with electric field gradients, 2 runs (27 atoms): 21 s (128 k-points) and 39 s (250 k-points) on 16 vCPUs (AMD EPYC).", "Our DFT code, r²SCAN single point (27 atoms, 250 k-points): 55 s on 16 vCPUs (AMD EPYC).", "Together these used 31 vCPU-minutes."]}}